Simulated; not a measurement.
{"formula": "KYPo2", "space_group": "R-3m", "property": "refractive index and optical absorption", "method": {"name": "r²SCAN with spin–orbit coupling, by independent particles, with the shift that would give HSE06's gap without the coupling, and without excitons, local fields or phonons", "program": "dft", "known_error": "In our tests it missed 15 measured gaps of compounds of Tl, Pb or Bi by 0.4 eV on average, mostly too low, and eight refractive indices were 4% too high."}, "notes": ["Each transition is smeared by 0.1 eV, which limits how well an onset is placed.", "The remaining notes are on the crystal's structure and ground state.", "Nearly all the compounds of Po from which the hull is built are copies of like elements' compounds, so a missing competing phase is likelier than usual.", "Without spin–orbit coupling, the gap in r²SCAN+rVV10 of a compound of Pb, Bi or Po can be far wider than the real one, as it is in PbTe and Bi₂Te₃.", "With spin–orbit coupling a gap in r²SCAN+rVV10 is usually too narrow, so it needn't be nearer the real one than the gap without."], "structure": {"cell": {"a": 4.561, "c": 24.873}, "sites": [["K", "3a", 0, 0, 0], ["Y", "3b", 0, 0, 0.5], ["Po", "6c", 0, 0, 0.2381]], "relaxed_in": "r²SCAN+rVV10", "starting_structure": "a guess, made by putting other elements into another crystal's structure, with its cell estimated from like compounds, by learned potentials and a fit to DFT's volumes"}, "values": {"refractive_index_at_long_wavelengths": 2.77, "electronic_permittivity": 7.65, "refractive_index_at_589_nm": 3.85, "refractive_index_at_589_nm_by_polarisation": {"across c": 4.11, "along c": 3.29}, "birefringence_at_long_wavelengths": 0.268, "birefringence_at_589_nm": 0.818, "abbe_number": null, "onset_of_direct_absorption_at_1_per_μm_eV": 1.71, "onset_above_band_gap_eV": 0.83, "onset_of_direct_absorption_at_10_per_μm_eV": 2.0, "direct_absorption_at_589_nm_per_μm": 19, "efficiency_of_an_ideal_solar_cell_0.5_μm_thick_by_direct_absorption_percent": 11.9}, "ground_state": {"method": "r²SCAN+rVV10", "program": "dft", "energy_above_hull_meV_per_atom": 0, "magnetic_order": "none"}, "notes_on_the_results": {"notes": ["Every transition is moved up by 0.23 eV, which without the coupling would make the least direct gap 2.48 eV, as in HSE06. The coupling narrows r²SCAN's least direct gap by 0.83 eV, to 1.42 eV, which the shift makes 1.65 eV. It narrows r²SCAN's band gap by 0.80 eV, and the same change turns the 1.68 eV in HSE06 into 0.88 eV.", "Some polarisation reaches 1 per μm at 1.69 eV, and at 1.96 eV all of them do, a spread of 0.28 eV. By axis, it is first reached at 1.69 eV across c and 1.96 eV along c.", "Up to 9 eV, the mean ε₂, smoothed by 0.1 eV, has peaks of 9.0 at 2.3 eV and 8.8 at 5.2 eV.", "Light of 589 nm lies above the direct gap, so the index there is the real part of a complex one, which we haven't tested and which can change fast with the wavelength. The mean index doesn't rise from 656 nm to 486, where it is 3.60 and 2.63, so it has no Abbe number.", "Sunlight (AM1.5G) offers 52.1 mA/cm² above the band gap of 0.88 eV, of which a film 500 nm thick on a mirror, with no reflection at its front, absorbs 22.5 by direct transitions. With only the radiative loss of a perfect absorber with that gap, a film's efficiency would be 11.9%. With so indirect a gap a real film also absorbs with a phonon's help, as silicon does, and could be far more efficient.", "Without the coupling, by the same functional and shift, absorption would reach 1 per μm at 2.48 eV, which is 0.80 eV above its band gap of 1.68 eV; the spread between polarisations would be 0.16 eV; the index at 589 nm would be 3.14; a film's efficiency would be 8.0%."]}, "run_times": {"this_property": ["r²SCAN single point, 2 runs (4 atoms): 5 s (64 k-points) and 15 s (256 k-points) on 4 vCPUs (Intel Xeon).", "r²SCAN single point with band energies, 4 runs (4 atoms, 64 k-points): from 5 s (bands at 6 k-points) to 11 s (bands at 14 k-points) on 4 vCPUs (Intel Xeon), summing to 35 s.", "HSE06 single point with band energies (4 atoms, 108 k-points, bands at 2 k-points): 34 s on 16 vCPUs (Intel Xeon).", "r²SCAN+SOC single point with band energies (4 atoms, 64 k-points, with a search for the band edges over many further k-points): 18 s on 16 vCPUs (AMD EPYC).", "r²SCAN+SOC single point with independent-particle optics (4 atoms, 196 k-points, 12,544-point k-mesh for the optics, 62 empty bands): 29 min on 16 vCPUs (Intel Xeon).", "r²SCAN single point with independent-particle optics (4 atoms, 196 k-points, 12,544-point k-mesh for the optics, 31 empty bands): 2.1 min on 16 vCPUs (Intel Xeon).", "r²SCAN single point with independent-particle optics (4 atoms, 108 k-points, 31 empty bands, k·p interpolation between the k-points): 5.9 min on 4 vCPUs (Intel Xeon).", "Together these used 8.9 vCPU-hours."]}}